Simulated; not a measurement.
{"formula": "Ti2VB2", "space_group": "P4/mbm", "property": "magnetic ground state among collinear orders", "method": {"name": "r²SCAN", "program": "dft", "known_error": "On metals of V to Ni other than oxides and halides in our tests, it told rightly whether a magnet has a net moment or is an antiferromagnet in 82 of 96, made strong magnets' net moments 14% too large on average, and gave moments to 13 of 22 that have no magnetic order. Its competing phases and elements may have used any of our builds. Put on one zero, their energies agreed within 0.13 meV per atom in nine of ten, but about one magnetic run in fifty ended in another state."}, "notes": ["The moments are spins alone, and a site's is that within a sphere whose radius is about 0.4 of its atom's shortest bond.", "Plain r²SCAN's moments in the antiferromagnetic metals that we tested were about right where the measured ones are large, but 1 to 2 μB too high where those are about 2 μB or less. Plain r²SCAN also gives moments, small or large, to many metals that have no magnetic order."], "caution": "Some of these results are doubtful; see the notes after them.", "structure": {"cell": {"a": 5.939, "c": 3.192}, "sites": [["Ti", "4g", 0.1799, 0.6799, 0], ["V", "2b", 0, 0, 0.5], ["B", "4h", 0.3936, 0.8936, 0.5]], "relaxed_in": "r²SCAN", "starting_structure": "a calculated one from the Alexandria database"}, "values": {"magnetic_order": "antiferromagnetic", "kind_of_order_is_decided_in_this_method": true, "net_moment_μB_per_formula_unit": 0.0, "site_moments_μB": {"V": [1.51, -1.51], "B": [0.03, -0.03]}, "list_of_orders": [{"order": "the ground state's order (spins opposed in all of the V–V pairs at 3.20 Å, none at 4.19 Å and none at 5.93 Å)", "energy_meV_per_magnetic_atom": -86}, {"order": "spins opposed in all of the V–V pairs at 3.20 Å, half at 4.19 Å and half at 5.93 Å", "energy_meV_per_magnetic_atom": -61}, {"order": "spins opposed in half of the V–V pairs at 3.20 Å, none at 4.19 Å and none at 5.93 Å", "energy_meV_per_magnetic_atom": -59}, {"order": "spins opposed in all of the V–V pairs at 3.20 Å, all at 4.19 Å and none at 5.93 Å", "energy_meV_per_magnetic_atom": -59}, {"order": "parallel spins", "energy_meV_per_magnetic_atom": 0}]}, "ground_state": {"method": "r²SCAN", "program": "dft", "energy_above_hull_meV_per_atom": 28}, "notes_on_the_results": {"notes": ["By their coarse meshes of k-points, the list's energies can be several meV off.", "Spins are opposed in all of the V–V pairs at 3.19 Å and in none at 4.20 Å. The spins form alternating (001) layers, 3.2 Å apart.", "This is the lowest state found from ten collinear starts. The list's distances and energies, per V, are from rougher runs with fewer k-points, on the structure relaxed from parallel spins. With the two compared states relaxed and with the full k-points, this state lies 85 meV per V below parallel spins. The list leaves out further states, from −50 up."]}}